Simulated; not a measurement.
{"formula": "Li2MoO3", "space_group": "C2/m", "property": "magnetic ordering temperature, exchange couplings and magnons", "method": {"name": "r²SCAN linear response, with a classical Monte Carlo", "program": "The DFT code and UppASD 6.0.2"}, "notes": ["The spins are turned slightly, with all the electrons free to relax, and the energy is mapped on E = −Σ J e·e over pairs of unit vectors, so a positive J favours parallel spins.", "The response leaves out the U with which the crystal was relaxed.", "The Curie–Weiss temperature is much rougher than an ordering temperature, and can have the wrong sign where couplings compete.", "A coupling's neighbours are the number of such pairs that an atom of its first site has, on average.", "With the same couplings, quantum spins S would have mean-field and Curie–Weiss temperatures (S + 1)/S times as large as these classical ones.", "The remaining notes are on the crystal's structure and ground state.", "The gap in r²SCAN+U may be too narrow, but a U on Mo or W can also open a gap in a crystal that is really a metal.", "r²SCAN+U can choose the wrong magnetic order, or give one to a crystal that really has none."], "caution": "Some of these results are doubtful; see the notes after them.", "structure": {"cell": {"a": 5.159, "b": 8.881, "c": 5.217, "beta": 110.19}, "sites": [["Li", "2a", 0, 0, 0], ["Li", "2d", 0, 0.5, 0.5], ["Li", "4g", 0, 0.3437, 0], ["Mo", "4h", 0, 0.1751, 0.5], ["O", "4i", 0.2283, 0, 0.725], ["O", "8j", 0.2448, 0.3264, 0.744]], "relaxed_in": "r²SCAN+U (U = 2.7 eV on Mo)", "starting_structure": "a calculated one from the Materials Project"}, "values": {"neel_temperature_K": 272, "mean_field_temperature_K": 1050, "curie_weiss_temperature_K": -1260, "model_keeps_the_order": true, "magnon_bandwidth_meV": 366, "fastest_magnon_speed_km_per_s": 150, "slowest_magnon_speed_km_per_s": 16, "mean_spins_with_what_they_induce_μB": {"Mo": 1.32}, "chief_couplings": [{"pair": "Mo–Mo", "distance_Å": 2.9, "neighbours": 2, "spins": "opposed", "J_meV": -137.7}, {"pair": "Mo–Mo", "distance_Å": 3.11, "neighbours": 1, "spins": "opposed", "J_meV": -12.5}, {"pair": "Mo–Mo", "distance_Å": 5.13, "neighbours": 4, "spins": "parallel", "J_meV": 1.1}, {"pair": "Mo–Mo", "distance_Å": 5.13, "neighbours": 2, "spins": "parallel", "J_meV": 0.2}, {"pair": "Mo–Mo", "distance_Å": 5.16, "neighbours": 2, "spins": "parallel", "J_meV": -15.3}]}, "ground_state": {"method": "r²SCAN+U", "program": "dft", "energy_above_hull_meV_per_atom": 11, "magnetic_order": "antiferromagnetic"}, "notes_on_the_results": {"notes": ["In this calculation it is an insulator, with a gap of 0.30 eV. That is judged on a k-mesh, between whose points so narrow a gap may close.", "All of one atom's couplings add up to: Mo +272 meV. In such a sum each counts as positive where it favours this order. The model fades them out between 7 and 14 Å, and each sum is of the faded ones, though the chief couplings are given whole. In the model, parallel spins lie 298 meV per spin above this order, with the structure held.", "In the model this order is stable against every small turn, so no spiral, canting or other order lies lower.", "In one direction its order has next to no stiffness, since its layers or chains are hardly coupled or since couplings cancel, and a lone layer or chain of such spins never quite orders. So the Monte Carlo's figure is only an estimate: the temperature at which the order spreads across the finite sample that was simulated, or across one of its layers. Whether and where the real crystal orders would depend on its anisotropy and on quantum fluctuations, which are left out.", "The magnons are from linear spin-wave theory without anisotropy. The highest magnons lie above this calculation's gap of about 0.30 eV, though the theory assumes that they lie far below the electrons' own excitations. So their bandwidth may be far too high.", "The response is on a k-mesh of 147 points, with a smearing of 0.05 eV.", "Moments on 4d and 5d elements, here Mo, often shrink when they're turned far, which this model leaves out.", "The remaining notes are on the crystal's structure and ground state.", "The crystal's relaxation began in space group P-1 with 12 atoms in the primitive cell, and ended within 0.03 Å of the higher symmetry of space group C2/m.", "A U works against bonds between atoms of Mo or W, and favours moments in their place. In this crystal, atoms of Mo or W have moments, and their polyhedra share edges or faces. Not all such neighbours really bond. But if these do, their moments, their couplings and the gap may be false, and a form with shorter bonds may be more stable. An oxide may also seem much more stable than it is: of 36 with such moments, the U lowered the energy above the hull in 28, and by over 100 meV per atom in 11."]}, "run_times": {"this_property": ["r²SCAN single point (24 atoms, 96 k-points, spin-polarised, light settings): 52 s on 16 vCPUs (Intel Xeon).", "r²SCAN single point with exchange couplings (24 atoms, 147 k-points, spin-polarised): 9.1 min on 16 vCPUs (Intel Xeon).", "UppASD, classical Heisenberg Monte Carlo temperature scan with the model's ground state and spin waves (4 spins and 410 couplings per cell, supercells of some thousands of spins): 3.7 min on 2 vCPUs (AMD EPYC).", "Together these used 2.8 vCPU-hours."]}}